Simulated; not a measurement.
{"formula": "SrYPd2Ga2", "space_group": "P-3m1", "property": "optical response and colour of a metal", "method": {"name": "r²SCAN", "program": "dft", "known_error": "In our tests on 21 metals, its reflectance near 633 nm missed the measured one by 4 percentage points in the median, but by 19 to 28 in copper, TiN and AuAl₂, and in an earlier test by 38 in VN."}, "notes": ["The spectrum is that of independent particles, without local fields or spin–orbit coupling. The free electrons' damping isn't calculated, but taken as 0.1 eV. The transitions between bands are smeared by 0.1 eV, and their lifetimes, which would smooth peaks and dips, are left out.", "A reflectance is a flat surface's at normal incidence, and the colour is that of its mirror reflection in daylight. They and ε are means over polarisations. The film is free-standing and has that mean ε, and the sunlight is AM1.5G. The sphere is far smaller than the wavelength, and a value for a range is a mean over photon energy.", "The lowest plasmon is taken as the first energy at which ε₁ rises through zero with an ε₂ under 2, or under 5 if that zero is sharp. The strongest peak of energy loss can lie far higher. Over 8 eV ε₁ often grazes zero, so the plasmon can be many eV wide, and another zero could have counted. Its energy hasn't been tested against measurement."], "values": {"unscreened_plasma_energy_of_free_electrons_eV": 5.02, "least_unscreened_plasma_energy_over_polarisations_eV": 2.93, "polarisation_of_plasmon_and_onset": "across c", "lowest_plasmon_eV": 12.09, "interband_onset_eV": null, "reflectance_percent": {"450 nm": 43, "550 nm": 60, "633 nm": 67, "650 nm": 69}, "permittivity_at_633_nm": {"ε1": -6.1, "ε2": 8.0}, "interband_ε2": {"0.5 eV": 50, "0.75 eV": 34, "1 eV": 21, "1.25 eV": 17, "1.5 eV": 14, "2 eV": 7.5, "3 eV": 6.2, "5 eV": 5.2}, "plasmonic_quality_−ε1/ε2_at_633_nm": 0.77, "colour_CIELAB": {"L*": 82, "a*": 0, "b*": 15, "C*": 15}, "sunlight_absorbed_by_an_opaque_piece_percent": 35, "daylight_through_a_10_nm_film_percent": 45, "width_of_hyperbolic_range_eV": 0.1, "absorption_of_a_small_sphere_in_water_um2_per_um3": {"400 to 700 nm": 34, "700 to 1350 nm": 4.1}, "mean_interband_ε2_from_800_to_2500_nm": 25}, "structure": {"cell": {"a": 4.456, "c": 7.745}, "sites": [["Sr", "1a", 0, 0, 0], ["Y", "1b", 0, 0, 0.5], ["Pd", "2d", "1/3", "2/3", 0.2954], ["Ga", "2d", "1/3", "2/3", 0.7134]], "relaxed_in": "r²SCAN", "starting_structure": "a calculated one from the Alexandria database"}, "ground_state": {"method": "r²SCAN", "program": "dft", "energy_above_hull_meV_per_atom": 24, "magnetic_order": "none"}, "notes_on_the_results": {"notes": ["The free electrons' plasma energy is 5.02 eV (5.8 across c and 2.9 along c). The plasmon is given for light polarised across c, where the crystal conducts best. That polarisation's ε₁ first rises through zero at 3.15 eV, but with an ε₂ of 4.2 that is too damped to count as a plasmon. With such a loss a zero counts only if its width is under a fifth of its energy, and this one's width is 1.21 eV. The lowest zero that is sharp, or has little loss, is the plasmon at 12.09 eV.", "For light polarised across c, the ε₂ of the transitions between bands is already over 1 at 0.3 eV, the lowest energy that is looked at, so no onset is given. A clear window, in which it stays under 1 just above the plasmon, is looked for only where the plasmon lies under 5 eV.", "At 633 nm, by axis, ε is −11 + 5.2i across c and 3.1 + 14i along c. Depending on the polarisation, it reflects 79% across c and 44% along c, a contrast of 35 points.", "Between 0.5 and 5 eV, a small sphere of it in water absorbs with its most prominent peak at 2.61 eV, where its cross-section for each volume is 51 μm² per μm³ and ε is −2.8 + 3.9i for the polarisation that absorbs most. By 5 eV that cross-section has risen further, to 68. The sphere's plasmon needs ε₁ near −3.5 and a small ε₂.", "From 1.11 eV to 1.21 eV the crystal is hyperbolic: ε₁ is negative for one polarisation and positive for another, and in both larger in size than ε₂. The loss matters least at 1.16 eV, where ε is −33 + 23i across c and 11 + 9.9i along c. Its lower end is set by the positive ε₁, and just beyond it ε is 8.1 + 8.4i along c. Its upper end is set by the positive ε₁, and just beyond it ε is 12 + 13i along c."]}, "run_times": {"this_property": ["r²SCAN single point with independent-particle optics (6 atoms, 576 k-points, 102 bands, k·p interpolation between the k-points): 65 s on 4 vCPUs (AMD EPYC)."]}}